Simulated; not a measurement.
{"formula": "AgZnAsS3", "space_group": "Cc", "property": "vacancy", "of": {"defect": "Ag vacancy", "charge": 0}, "method": {"name": "r²SCAN supercell, relaxed in a fixed cell", "program": "dft", "known_error": "In 25 pure metals the vacancy's energy was 0.3 eV from the measured one on average and up to 1.1 eV off, and five vacancies other than O's in compounds with a gap were 0.2 to 1.1 eV too low; no alloy or metallic compound was checked, and of magnetic compounds only two oxides, whose O vacancies were 0.3 and 0.9 eV too high."}, "notes": ["It is in a supercell of 60 atoms that repeats every 11.1 Å.", "In the compound the chemical potential of Ag is at most its element's, and wherever it is lower, the vacancy costs less by as much.", "This functional tends to spread holes that may really be localised, with a distortion and a deep level, and no starting structure was made to localise a single one.", "Only the neutral defect was calculated, though in a crystal with a gap a charged one may cost less.", "The remaining notes are on the crystal's structure and ground state.", "r²SCAN puts Cu's and Ag's filled d levels too high, so such a compound's gap is typically 0.6 to 1.1 eV too narrow, and can close."], "caution": "Some of these results are doubtful; see the notes after them.", "values": {"formation_energy_with_its_atom_put_in_its_element_eV": 1.17, "the_same_with_no_atom_moved_eV": 1.31, "element_as": "fcc Ag (space group Fm-3m)", "change_of_net_moment_muB": null}, "structure": {"cell": {"a": 6.578, "b": 11.089, "c": 7.619, "beta": 115.04}, "sites": [["Ag", "4a", 0, 0.0425, 0], ["Zn", "4a", 0.0293, 0.2865, 0.5298], ["As", "4a", 0.4974, 0.1364, 0.5012], ["S", "4a", 0.379, 0.3708, 0.1547], ["S", "4a", 0.423, 0.2706, 0.7038], ["S", "4a", 0.4261, 0.0338, 0.1248]], "relaxed_in": "r²SCAN", "starting_structure": "a calculated one from the Alexandria database"}, "ground_state": {"method": "r²SCAN", "program": "dft", "energy_above_hull_meV_per_atom": 35, "magnetic_order": "none"}, "notes_on_the_results": {"notes": ["Relaxing moves the nearest atoms: 4 S by up to 0.16 Å inwards.", "It has no moment in this cell, where both spins share an odd number of electrons equally, though a lone vacancy would have at least one unpaired. The crystal's gap in r²SCAN is 2.31 eV, and the vacancy leaves 1.0 holes in the valence band or near it. Electrons or holes crowd the band of so small a cell, and an estimate of that, 0.03 eV, has been taken off the energy.", "A learned potential (PET-OMat) gave DFT its first guess, and found no other low minimum by pushing the atoms around this vacancy."]}, "run_times": {"this_property": ["The learned potential PET-OMat, relaxations of a supercell with a vacancy (59 atoms, 1 defect position): 38 s on 16 vCPUs (AMD EPYC).", "r²SCAN relaxation in a fixed cell, 2 runs (6 k-points, 5 steps): 30 s (60 atoms) and 32 s (59 atoms) on 16 vCPUs.", "r²SCAN single point, 4 runs (59 atoms): from 18 s (6 k-points) to 32 s (18 k-points) on 16 vCPUs (AMD EPYC), summing to 1.8 min.", "r²SCAN single point, 2 runs (12 atoms): 10 s (30 k-points) and 18 s (90 k-points) on 4 vCPUs (AMD EPYC).", "Together these used 58 vCPU-minutes.", "Its runs, timed or not, include those on the perfect crystal, but not any shared ones behind its element's energy."]}}